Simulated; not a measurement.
{"formula": "Ti4GeC2", "space_group": "Cmcm", "property": "relaxed structure and formation energy", "method": {"name": "r²SCAN", "program": "dft", "known_error": "On alloys and other crystals with few anions or none in our tests, it missed measured formation enthalpies by 0.05 eV per atom and volumes by 1.5% on average. Its competing phases and elements may have used any of our builds. Put on one zero, their energies agreed within 0.13 meV per atom in nine of ten, but about one magnetic run in fifty ended in another state."}, "notes": ["A learned potential took the relaxation's first steps, and DFT finished it. No distortion of lower symmetry was looked for, except any that an order of spins or orbitals brings, so the crystal may be unstable against one.", "The hull is built from a list of measured and predicted phases of these elements, in the same method. Most of those were relaxed by a learned potential and then loosely by DFT, which in a few left the potential's cell as it was.", "In our tests the cohesive energies of 22 transition metals missed by 0.4 eV per atom on average, and a compound carries its elements' errors in proportion.", "The states at the Fermi level are averaged over about 0.1 eV.", "A label such as Ti1 counts that element's sites, in the structure's order.", "The formation energy is relative to ω-Ti (lower in r²SCAN than its usual form), diamond Ge and graphite.", "Our list of phases has no other structure of this formula, so none was compared."], "values": {"formation_energy_eV_per_atom": -0.88, "energy_above_hull_meV_per_atom": 32, "cohesive_energy_eV_per_atom": 6.29, "band_gap_eV": 0.0, "states_at_fermi_level_per_eV_per_atom": 0.44, "unenhanced_sommerfeld_coefficient_mJ_per_K2_per_mol_of_atoms": 1.05, "density_g_per_cm3": 5.3, "volume_Å3_per_atom": 12.9, "magnetic_order": "none", "dimensions_of_bonding": 3, "is_polar": false, "nearest_neighbours_Å": {"Ti–C": 2.11, "Ti–Ge": 2.55}, "neighbours": {"Ti1": "4 C at 2.22 Å, 12 Ti at 2.95 to 3.27 Å and 2 Ge at 2.96 Å", "Ti2": "2 C at 2.15 Å (151° apart), 2 Ge at 2.55 Å and 10 Ti (4 at 2.91, 2 at 3.16 and 4 at 3.27 Å) [1 more Ge at 3.22 Å]", "Ti3": "3 C at 2.11 Å, 2 Ge at 2.62 Å and 10 Ti at 2.80 to 3.17 Å", "Ge": "8 Ti (2 at 2.55, 4 at 2.62 and 2 at 2.96 Å)", "C": "6 Ti (3 at 2.11, 1 at 2.15 and 2 at 2.22 Å) [CTi₆ octahedron, angles 83 to 97°]"}, "shortest_distances_of_other_pairs_Å": {"Ge–Ge": 3.16}, "lowest_mixture_of_other_formulas": [{"formula": "Ti6C5", "space_group": "C2/m", "share_of_atoms": 0.471, "formation_energy_eV_per_atom": -0.984, "structure_is_from": "Alexandria"}, {"formula": "Ti3GeC", "space_group": "Pnma", "share_of_atoms": 0.286, "formation_energy_eV_per_atom": -0.862, "structure_is_by_analogy": true}, {"formula": "Ti10Ge6C", "space_group": "P-31m", "share_of_atoms": 0.243, "formation_energy_eV_per_atom": -0.83, "structure_is_by_analogy": true}], "energy_above_that_mixture_meV_per_atom": 32}, "structure": {"cell": {"a": 3.161, "b": 10.448, "c": 10.94}, "sites": [["Ti", "4a", 0, 0, 0], ["Ti", "4c", 0, 0.4173, 0.25], ["Ti", "8f", 0, 0.2605, 0.6051], ["Ge", "4c", 0, 0.1094, 0.25], ["C", "8f", 0, 0.3653, 0.0603]], "relaxed_in": "r²SCAN", "before_relaxation": {"source": "a calculated one from the Alexandria database", "space_group": "Cmcm", "cell": {"a": 3.17, "b": 10.462, "c": 11.003}, "sites": [["Ti", "4a", 0, 0, 0], ["Ti", "4c", 0, 0.4163, 0.25], ["Ti", "8f", 0, 0.2606, 0.6045], ["Ge", "4c", 0, 0.11, 0.25], ["C", "8f", 0, 0.3657, 0.0603]]}}, "notes_on_the_results": {"notes": ["Through its 4 C, Ti1 shares edges with 4 Ti, and corners with 12 Ti (Ti–C–Ti 94 to 176°). Through its 2 C, Ti2 shares corners with 10 Ti (Ti–C–Ti 86 to 163°). Through its 3 C, Ti3 shares edges with 3 Ti, and corners with 9 Ti (Ti–C–Ti 86 to 176°). That count leaves out Ge.", "The relaxed crystal is itself among the listed phases, one from Alexandria.", "No lower state came from starting with parallel spins."]}, "run_times": {"relaxation_and_ground_state": ["The learned potential PET-MAD, first guess at the structure, which DFT may not use (14 atoms): 12 s on 4 vCPUs (Intel Xeon).", "r²SCAN single point, 4 runs (14 atoms): from 7 s (192 k-points, light settings) to 26 s (192 k-points, spin-polarised, light settings) on 4 vCPUs (AMD EPYC), summing to 68 s.", "r²SCAN single point (14 atoms, 576 k-points): 13 s on 16 vCPUs (AMD EPYC).", "r²SCAN relaxation (14 atoms, 216 k-points, 6 steps): 13 s on 16 vCPUs (AMD EPYC).", "r²SCAN single point with band energies (14 atoms, 324 k-points, bands at 240 k-points): 11 s on 16 vCPUs (AMD EPYC).", "Together these used 15 vCPU-minutes."]}}